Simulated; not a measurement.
{"formula": "C11H16N4O5", "space_group": "P2_1", "property": "orbital make-up of the electronic states", "method": {"name": "r²SCAN+rVV10, with Löwdin's projections of the states", "program": "our DFT code", "known_error": "In our tests on 61 crystals, our DFT code and VASP agreed within 0.05 eV on a centre and 1 point on a share nine times in ten, but another choice of orbitals often changes a share by 10 to 60% of itself, and typically moves a centre by 0.1 eV, or by 0.3 for an early metal's d and 0.7 for a metal's p."}, "notes": ["Our DFT code projects the states on free atoms' orbitals, made orthogonal by Löwdin's method, and our own script averages over energy, so counts and shares are approximate.", "A shell's centre is the mean energy of the middle 80% of its filled states, over all its element's atoms, and its marks are the means around their 10% and 90% points. Its count includes its share of the bonds, so a formally empty shell has one too.", "Energies are from the valence-band top, and states are counted down to −12 eV. A shell may have gaps between its marks, so its centre is a mean and needn't be a level. Weight in a distant band can pull a mark far out, and the centre too.", "The shares of the highest filled and the lowest empty state are means over any states that are degenerate with them. Those within 0.3 eV can differ, since a flatter band nearby can outweigh that state.", "The rest of the states lies in shells that aren't named, such as most elements' outer s, or in no orbital, as between the atoms.", "The remaining notes are on the crystal's structure and ground state.", "In a crystal of molecules, the gap in r²SCAN+rVV10 was typically 35 to 45% narrower than by G₀W₀ in our tests."], "caution": "Some of these results are doubtful; see the notes after them.", "values": {"filled_shells": {"C 2p": {"electrons_per_atom": 2.5, "centre_eV": -5.58, "lower_mark_eV": -9.5, "upper_mark_eV": -1.8}, "H 1s": {"electrons_per_atom": 0.6, "centre_eV": -6.42, "lower_mark_eV": -10.3, "upper_mark_eV": -3.3}, "O 2p": {"electrons_per_atom": 4.7, "centre_eV": -3.73, "lower_mark_eV": -7.9, "upper_mark_eV": -1.0}, "N 2p": {"electrons_per_atom": 3.8, "centre_eV": -5.76, "lower_mark_eV": -10.0, "upper_mark_eV": -1.5}}, "shares_within_0.3_eV_of_the_valence_band_top_percent": {"C 2p": 89, "N 2p": 6, "O 2p": 2, "H 1s": 2, "the rest": 1}, "shares_within_0.3_eV_of_the_conduction_band_bottom_percent": {"C 2p": 52, "O 2p": 24, "N 2p": 8, "H 1s": 7, "the rest": 9}, "shares_of_the_highest_filled_state_percent": {"C 2p": 89, "N 2p": 6, "O 2p": 2, "H 1s": 2, "the rest": 1}, "shares_of_the_lowest_empty_state_percent": {"C 2p": 52, "O 2p": 21, "N 2p": 9, "H 1s": 7, "the rest": 11}}, "structure": {"cell": {"a": 4.863, "b": 15.245, "c": 8.584, "beta": 98.9}, "sites": [["C", "2a", -0.0019, 0, 0.3223], ["C", "2a", 0.0583, 0.7009, 0.4251], ["C", "2a", 0.0694, 0.5545, 0.8269], ["C", "2a", 0.1736, 0.3003, 0.4712], ["C", "2a", 0.2299, 0.0374, 0.4391], ["C", "2a", 0.2493, 0.361, 0.3493], ["C", "2a", 0.2693, 0.3131, 0.1936], ["C", "2a", 0.3005, 0.5127, 0.9433], ["C", "2a", 0.3195, 0.2815, 0.6171], ["C", "2a", 0.3906, 0.3763, 0.0853], ["C", "2a", 0.4144, 0.5759, 0.0791], ["H", "2a", 0.0063, 0.4285, 0.0273], ["H", "2a", 0.0601, 0.9331, 0.2952], ["H", "2a", 0.0627, 0.2911, 0.1394], ["H", "2a", 0.1148, 0.064, 0.116], ["H", "2a", 0.0985, 0.4141, 0.3241], ["H", "2a", 0.1369, 0.6196, 0.7955], ["H", "2a", 0.1852, 0.4928, 0.6196], ["H", "2a", 0.2124, 0.6529, 0.4049], ["H", "2a", 0.2393, 0.1871, 0.7857], ["H", "2a", 0.3945, 0.0342, 0.6576], ["H", "2a", 0.3685, 0.19, 0.292], ["H", "2a", 0.3529, 0.7509, 0.7072], ["H", "2a", 0.4514, 0.3905, 0.3923], ["H", "2a", 0.4755, 0.4975, 0.8817], ["H", "2a", 0.4763, 0.203, 0.121], ["H", "2a", 0.5145, 0.3059, 0.6787], ["O", "2a", 0.2313, 0.0082, 0.583], ["O", "2a", 0.357, 0.8783, 0.919], ["O", "2a", 0.3643, 0.5585, 0.2143], ["O", "2a", 0.4058, 0.0882, 0.4037], ["O", "2a", 0.4449, 0.1404, 0.9566], ["N", "2a", 0.0629, 0.7493, 0.5539], ["N", "2a", 0.1684, 0.2192, 0.6814], ["N", "2a", 0.2055, 0.4314, 0.0046], ["N", "2a", 0.4522, 0.2359, 0.2246]], "relaxed_in": "r²SCAN+rVV10", "starting_structure": "a measured one from the Crystallography Open Database"}, "ground_state": {"method": "r²SCAN+rVV10", "program": "our DFT code", "energy_above_hull_meV_per_atom": 143, "magnetic_order": "none"}, "notes_on_the_results": {"notes": ["What a shell has below the lowest energy that is counted, as in the 2s bands of N, O and F, is left out, so its count can be short. That limit may run through a band here, so the marks and centres of H 1s may depend on it."]}, "run_times": {"this_property": ["Our DFT code, r²SCAN+rVV10 single point with density of states (72 atoms, 45 k-points, 336-point k-mesh for the density of states): 3.4 min on 16 vCPUs (AMD EPYC)."]}}